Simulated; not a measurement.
{"formula": "Ca2LaAu6", "space_group": "P6/mmm", "property": "electric field gradients and quadrupole couplings", "method": {"name": "r²SCAN", "program": "dft", "known_error": "These runs use's own PAW data, which differ from the ground state's."}, "notes": ["The gradients are for atoms at rest. Vzz is the tensor's principal value of largest size. A coupling is the size of eQVzz/h, for the isotope's tabulated quadrupole moment Q (Stone, IAEA, INDC(NDS)-0833, 2021).", "Spin–orbit coupling is left out, which can move the gradients at and beside Au. In our tests it moved some heavy elements' by next to nothing, and Bi's in Bi₂Se₃ by over half."], "caution": "Some of these results are doubtful; see the notes after them.", "values": {"sites": {"Ca": {"Vzz_1e21_V_per_m2": 0.18, "asymmetry": 0.0, "isotope": "43Ca", "quadrupole_coupling_size_MHz": 0.175, "highest_NQR_line_MHz": 0.038}, "La": {"Vzz_1e21_V_per_m2": 2.71, "asymmetry": 0.0, "isotope": "139La", "quadrupole_coupling_size_MHz": 13.5, "highest_NQR_line_MHz": 2.89}, "Au": {"Vzz_1e21_V_per_m2": 28.6, "asymmetry": 0.03, "Vzz_axis": "along c", "isotope": "197Au", "quadrupole_coupling_size_MHz": 378, "highest_NQR_line_MHz": 189}}}, "structure": {"cell": {"a": 8.169, "c": 3.631}, "sites": [["Ca", "2c", "1/3", "2/3", 0], ["La", "1a", 0, 0, 0], ["Au", "6k", 0.3348, 0, 0.5]], "relaxed_in": "r²SCAN", "starting_structure": "a calculated one from the Alexandria database"}, "ground_state": {"method": "r²SCAN", "program": "dft", "energy_above_hull_meV_per_atom": 19, "magnetic_order": "none"}, "notes_on_the_results": {"notes": ["By Löwdin's projections in the DFT code, Au's d orbitals hold 9.72 electrons, and dxy + dx²−y² − (dxz + dyz)/2 − dz² is −0.03, with z along the axis of Vzz. These counts move charge from anions to cations, so they compare only between sites with like neighbours, and to about 0.03 electron. A positive imbalance makes Vzz more positive, but uneven p orbitals, which aren't counted, often outweigh it.", "The gradient at Au is less sure than the known error says. Those of linear gold(I) were 11 to 38% too small, and those of square-planar gold(III) up to 1.9 mm/s off, most of all where the measured one is near zero.", "At Ca and La, a coarser mesh of k-points may change the gradient by up to a quarter, or by 0.04 × 10²¹ V/m² where it is small."]}, "run_times": {"this_property": ["r²SCAN single point with electric field gradients (9 atoms, 2,300 k-points): 73 s on 4 vCPUs (Intel Xeon).", "r²SCAN single point with electric field gradients on a coarser k-mesh as a check (9 atoms, 1,152 k-points): 88 s on 4 vCPUs (Intel Xeon).", "r²SCAN single point (9 atoms, 504 k-points): 30 s on 4 vCPUs (AMD EPYC).", "Together these used 13 vCPU-minutes."]}}